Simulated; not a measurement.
{"conductor": "Cu (fcc)", "boundary": "Σ67 (972)[-111] symmetric tilt boundary", "disorientation_deg": 24.4, "series": ["The resistance of grain boundaries in Cu (fcc): symmetric tilt about [-111]", "The resistance of the Σ67 (972)[-111] symmetric tilt boundary in cubic conductors"], "method": "Landauer transmission at zero bias between two semi-infinite perfect crystals, from plane-wave PAW DFT in our DFT code, in r²SCAN, PBEsol and LAK (the meta-GGA of Lebeda, Aschebrock and Kümmel), all on one structure. The junction's potential comes from a slab of 310 atoms, with about 15 Å or more of each crystal, k-points that span 38 Å or more, a Gaussian smearing of 0.1 eV and no search for lower electronic states. Each crystal's potential comes from a bulk run of its own. The plane waves fade out smoothly around 450 eV in r²SCAN, 360 eV in PBEsol and 570 eV in LAK. The conductance per area, G, is averaged over the electrons' energies at 300 K, with the atoms at rest, and is summed over 838 inequivalent k-points in r²SCAN, which the program refined. With G₁ and G₂ the perfect crystals' ballistic conductances, the specific resistance is 1/G − (1/G₁ + 1/G₂)/2, a formula that takes the arriving electrons' directions to be randomised. 1 fΩ m² is 10⁻¹⁵ Ω m². In r²SCAN, PBEsol and LAK we left out the program's second self-consistent run, at 300 K and on refined k-points.", "structure_found_by": "The clean boundary is flat, ordered and at 0 K. 918 trials on interatomic potentials, ranked by the learned potential PET-MAD, proposed its forms. r²SCAN relaxed the best in a periodic bicrystal, whose boundaries are about 12 Å apart, and this is the lowest that ended soundly, or the simplest that ties with it. It was then set between two perfect crystals at r²SCAN's lattice, which were held at the offset of that bicrystal's grains, and r²SCAN relaxed the 18 Å between them again, in a slab with about 7 Å or more of each.", "tests": "On 15 ordered grain boundaries in 11 conductors, 25 Å of each crystal in the slab changed the resistance by at most 0.5%. Relaxing a region about 10 Å thicker around each of those boundaries changed its resistance by at most 2%. As a second code, SIESTA with TBtrans repeated 200 of our smaller ordered boundaries in PBEsol, on the same structures and by the same formula. Of those, 95 had a guest, and 183 were drawn at random. It gave no result on 2 more. Our DFT code's whole resistance differed from SIESTA's by a median 1.3%, and by at most 20%.", "lab_check": "This method missed its lab check. As a share of what measured polycrystals show for each boundary crossed, which is itself uncertain by up to twofold, the median resistance of clean coincidence boundaries was about 90% in Al, 20% in Cu and 20% in Ni. Against less certain measurements it was about 50% in Au and 80% in Mo. Aluminium's coherent twin resisted 9 times as much as in its one measurement, in each of two programs. Earlier studies by this method missed too, as real boundaries in bulk metals resisted more than the calculated ones.", "results": {"r²SCAN": {"specific_resistance_fOhm_m2": 0.13, "conductance_per_fOhm_m2": 1.009, "perfect_crystal's_ballistic_conductance_per_fOhm_m2": 1.16, "percent_of_channels_reflected": 13.1, "program's_estimate_of_the_k_sum's_error_in_the_conductance_percent": 0.4}, "PBEsol": {"specific_resistance_fOhm_m2": 0.129, "conductance_per_fOhm_m2": 1.011, "perfect_crystal's_ballistic_conductance_per_fOhm_m2": 1.16, "percent_of_channels_reflected": 13.0, "program's_estimate_of_the_k_sum's_error_in_the_conductance_percent": 0.4}, "LAK": {"specific_resistance_fOhm_m2": 0.134, "conductance_per_fOhm_m2": 1.003, "perfect_crystal's_ballistic_conductance_per_fOhm_m2": 1.16, "percent_of_channels_reflected": 13.4, "program's_estimate_of_the_k_sum's_error_in_the_conductance_percent": 0.4}}, "range_across_methods_as_percent_of_their_mean": 4.0, "resistivity_that_one_such_boundary_across_a_line_every_10_nm_would_add_uOhm_cm": {"r²SCAN": 1.3, "PBEsol": 1.29, "LAK": 1.34}, "the_boundary": {"about": "In r²SCAN, for the clean boundary in the periodic bicrystal. A bond joins atoms within 3.05 Å. An atom is disturbed if its neighbours lie, as a root mean square, over a tenth of the shortest bond from their places in either grain.", "lattice_constants_A": [3.576, 3.576, 3.576], "energy_J_m2": 0.901, "excess_volume_A3_per_A2": 0.27, "repeat's_area_A2": 74.0, "the_boundary's_plane_is": "a mirror", "disturbed_atoms_per_nm2": 40.5, "net_bonds_missing_per_nm2": 18.9, "shortest_distances_A": {"bicrystal": {"Cu–Cu": 2.25}, "bulk": {"Cu–Cu": 2.53}}}, "its_electrons": {"method": "r²SCAN", "percent_reflected_at_0.15_eV_below_the_Fermi_level_at_it_and_0.15_eV_above": [12, 13, 15], "least_and_most_Bader_charge_e": {"between_the_crystals": {"Cu": [-0.07, 0.07]}, "in_the_lower_crystal": {"Cu": 0.0}}}, "structure": {"repeat_in_the_plane_A": [[6.1932, 0.0, 0.0], [2.0644, 11.9486, 0.0]], "lower_crystal": {"fills_the_heights_below_A": 3.071, "vectors_A": [[6.1932, 0.0, 0.0], [2.0644, 11.9486, 0.0], [-2.0644, -5.261, 0.1544]], "atoms_A": [["Cu", 4.129, 5.974, 6.082]]}, "atoms_between_A": [["Cu", 2.062, 10.345, 3.145], ["Cu", 6.19, 5.08, 3.299], ["Cu", 6.191, 11.769, 3.456], ["Cu", 4.128, 6.51, 3.611], ["Cu", 2.064, 1.248, 3.758], ["Cu", 2.067, 7.94, 3.916], ["Cu", 6.195, 2.674, 4.079], ["Cu", 6.192, 9.36, 4.236], ["Cu", 4.123, 4.104, 4.386], ["Cu", 4.123, 10.786, 4.537], ["Cu", 2.059, 5.527, 4.694], ["Cu", 6.189, 0.27, 4.85], ["Cu", 6.194, 6.955, 4.992], ["Cu", 4.134, 1.701, 5.145], ["Cu", 4.135, 8.382, 5.319], ["Cu", 2.063, 3.115, 5.471], ["Cu", 2.058, 9.814, 5.621], ["Cu", 6.182, 4.539, 5.769], ["Cu", 6.183, 11.229, 5.926], ["Cu", 4.12, 5.98, 6.087], ["Cu", 2.065, 0.713, 6.218], ["Cu", 2.077, 7.417, 6.371], ["Cu", 6.207, 2.14, 6.567], ["Cu", 6.198, 8.82, 6.72], ["Cu", 4.116, 3.575, 6.863], ["Cu", 4.111, 10.242, 7.011], ["Cu", 2.04, 4.98, 7.159], ["Cu", 2.044, 11.692, 7.324], ["Cu", 6.189, 6.421, 7.437], ["Cu", 4.147, 1.183, 7.579], ["Cu", 4.163, 7.854, 7.83], ["Cu", 2.076, 2.57, 7.971], ["Cu", 2.057, 9.286, 8.109], ["Cu", 6.162, 3.982, 8.249], ["Cu", 6.154, 10.673, 8.391], ["Cu", 4.084, 5.458, 8.551], ["Cu", 2.04, 0.185, 8.647], ["Cu", 2.083, 6.91, 8.771], ["Cu", 6.25, 1.625, 9.13], ["Cu", 6.227, 8.278, 9.257], ["Cu", 4.13, 3.038, 9.371], ["Cu", 4.098, 9.683, 9.514], ["Cu", 2.005, 4.405, 9.615], ["Cu", 1.999, 11.167, 9.764], ["Cu", 6.145, 5.881, 9.819], ["Cu", 4.113, 0.677, 9.921], ["Cu", 4.241, 7.375, 10.496], ["Cu", 2.13, 2.092, 10.619], ["Cu", 2.084, 8.769, 10.678], ["Cu", 6.15, 3.448, 10.827], ["Cu", 6.137, 10.133, 10.878], ["Cu", 4.053, 4.921, 10.955], ["Cu", 4.065, 11.633, 10.997], ["Cu", 2.015, 6.382, 11.039], ["Cu", 4.128, 0.266, 12.164], ["Cu", 6.096, 5.552, 12.164], ["Cu", 2.023, 10.754, 12.164], ["Cu", 1.997, 4.077, 12.164], ["Cu", 4.103, 9.299, 12.164], ["Cu", 4.144, 2.677, 12.164], ["Cu", 6.321, 7.957, 12.164], ["Cu", 0.233, 1.297, 12.164], ["Cu", 2.015, 6.382, 13.29], ["Cu", 4.065, 11.633, 13.332], ["Cu", 4.053, 4.921, 13.374], ["Cu", 6.137, 10.133, 13.451], ["Cu", 6.15, 3.448, 13.502], ["Cu", 2.084, 8.769, 13.651], ["Cu", 2.13, 2.092, 13.71], ["Cu", 4.241, 7.375, 13.832], ["Cu", 4.113, 0.677, 14.407], ["Cu", 6.145, 5.881, 14.51], ["Cu", 1.999, 11.167, 14.565], ["Cu", 2.005, 4.405, 14.713], ["Cu", 4.098, 9.683, 14.814], ["Cu", 4.13, 3.038, 14.958], ["Cu", 6.227, 8.278, 15.071], ["Cu", 6.25, 1.625, 15.199], ["Cu", 2.083, 6.91, 15.557], ["Cu", 2.04, 0.185, 15.682], ["Cu", 4.084, 5.458, 15.778], ["Cu", 6.154, 10.673, 15.937], ["Cu", 6.162, 3.982, 16.08], ["Cu", 2.057, 9.286, 16.22], ["Cu", 2.076, 2.57, 16.358], ["Cu", 4.163, 7.854, 16.498], ["Cu", 4.147, 1.183, 16.75], ["Cu", 6.189, 6.421, 16.892], ["Cu", 2.044, 11.692, 17.004], ["Cu", 2.04, 4.98, 17.17], ["Cu", 4.111, 10.242, 17.318], ["Cu", 4.116, 3.575, 17.465], ["Cu", 6.198, 8.82, 17.609], ["Cu", 6.207, 2.14, 17.762], ["Cu", 2.077, 7.417, 17.957], ["Cu", 2.065, 0.713, 18.111], ["Cu", 4.12, 5.98, 18.242], ["Cu", 6.183, 11.229, 18.403], ["Cu", 6.182, 4.539, 18.56], ["Cu", 2.058, 9.814, 18.708], ["Cu", 2.063, 3.115, 18.857], ["Cu", 4.135, 8.382, 19.01], ["Cu", 4.134, 1.701, 19.184], ["Cu", 6.194, 6.955, 19.337], ["Cu", 6.189, 0.27, 19.478], ["Cu", 2.059, 5.527, 19.635], ["Cu", 4.123, 10.786, 19.792], ["Cu", 4.123, 4.104, 19.942], ["Cu", 6.192, 9.36, 20.093], ["Cu", 6.195, 2.674, 20.25], ["Cu", 2.067, 7.94, 20.413], ["Cu", 2.064, 1.248, 20.57], ["Cu", 4.128, 6.51, 20.717], ["Cu", 6.191, 11.769, 20.872], ["Cu", 6.19, 5.08, 21.029], ["Cu", 2.062, 10.345, 21.183]], "upper_crystal": {"fills_the_heights_above_A": 21.258, "vectors_A": [[-6.1932, 0.0, 0.0], [-2.0644, -11.9486, 0.0], [2.0644, 5.261, 0.1544]], "atoms_A": [["Cu", 4.129, 5.974, 18.247]]}}, "run_times": ["r²SCAN relaxation between two leads, in our DFT code (206 atoms): 243 s on 32 vCPUs (AMD EPYC).", "r²SCAN transmission in our DFT code (310 atoms): 569 s on one H100.", "PBEsol transmission in our DFT code (310 atoms): 468 s on one H100.", "LAK transmission in our DFT code (310 atoms): 648 s on one H100."]}